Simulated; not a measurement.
{"series": "Er on La's site in different crystals", "what_changes": "the host, in order of its band gap", "about": "These values are gathered from the members' own records, and the series may have further members that aren't given here. A pair of members is compared in the methods that have both. The methods disagree on it if two put it in opposite orders, each by more than any stated margin, and it's otherwise too close to tell if one is within that margin. Signs are counted likewise. A percentage is null where the mean size is within the margin. Agreement between methods doesn't show that they're right.", "quantities": [{"quantity": "the donor level, at which it stops being positive, in eV below the conduction-band bottom", "methods_and_checks": ["Each member is one guest atom in a supercell at one k-point, corrected for the cell's size, and usually by a larger cell in r²SCAN, which in narrow gaps has four. With VASP its structures were searched for in PBEsol and relaxed in r²SCAN, with rVV10 where that is named. The hybrids HSE06 and DD-RSH-CAM, in our DFT code, start mainly from those and from each other's, and r²SCAN's levels are set against HSE06's band edges, so the three aren't independent. Spin–orbit coupling is left out. Where an element has several sites, members may be on different ones. A value that isn't settled is left out, and the members' own records have further doubts. On 104 measured levels r²SCAN was 14% of the gap off on average, which passed our mark. It missed on 3d metals on a site and in Ge. On 105 measured levels HSE06 was 13% of the gap off on average, which passed our mark. It missed on 3d metals on a site, on interstitials and in Ge. On 98 measured levels DD-RSH-CAM was 16% of the gap off on average, which passed our mark. It missed on 3d metals on a site, on interstitials, in Ge, on single acceptors, on interstitial hydrogen and on 3d metals. The tests of the method as it's run here weren't blind: the calculation, and our rules for which values count, were refined after results on those cases had been seen, though nothing was fitted to them. In earlier blind tests against measurement, all three passed our mark on hydrogen and missed it on single donors, and r²SCAN passed it on 3d metals and missed it on single acceptors. A level in the gap is never negative, so the tally of signs says nothing here."], "members": [{"member": "La2O3 (Ia-3)", "note": "It rests on a trapped carrier's orbital in r²SCAN. It isn't settled in HSE06 and DD-RSH-CAM. Its 4f electrons are held in the core.", "r²SCAN": 4.34}, {"member": "La2O3 (P-3m1)", "note": "It is (+2/0) in each method. Its 4f electrons are held in the core.", "r²SCAN": 4.44, "HSE06": 4.28, "DD-RSH-CAM": 4.49}, {"member": "LaAlO3 (R-3c)", "note": "None is counted, though there may be one, in r²SCAN. It isn't settled in HSE06 and DD-RSH-CAM. Its 4f electrons are held in the core. It has no larger supercell."}]}, {"quantity": "the acceptor level, at which it turns negative, in eV above the valence-band top", "methods_and_checks": ["Each member is one guest atom in a supercell at one k-point, corrected for the cell's size, and usually by a larger cell in r²SCAN, which in narrow gaps has four. With VASP its structures were searched for in PBEsol and relaxed in r²SCAN, with rVV10 where that is named. The hybrids HSE06 and DD-RSH-CAM, in our DFT code, start mainly from those and from each other's, and r²SCAN's levels are set against HSE06's band edges, so the three aren't independent. Spin–orbit coupling is left out. Where an element has several sites, members may be on different ones. A value that isn't settled is left out, and the members' own records have further doubts. On 104 measured levels r²SCAN was 14% of the gap off on average, which passed our mark. It missed on 3d metals on a site and in Ge. On 105 measured levels HSE06 was 13% of the gap off on average, which passed our mark. It missed on 3d metals on a site, on interstitials and in Ge. On 98 measured levels DD-RSH-CAM was 16% of the gap off on average, which passed our mark. It missed on 3d metals on a site, on interstitials, in Ge, on single acceptors, on interstitial hydrogen and on 3d metals. The tests of the method as it's run here weren't blind: the calculation, and our rules for which values count, were refined after results on those cases had been seen, though nothing was fitted to them. In earlier blind tests against measurement, all three passed our mark on hydrogen and missed it on single donors, and r²SCAN passed it on 3d metals and missed it on single acceptors. A level in the gap is never negative, so the tally of signs says nothing here."], "members": [{"member": "La2O3 (Ia-3)", "note": "Its 4f electrons are held in the core.", "r²SCAN": 4.58, "HSE06": 4.69, "DD-RSH-CAM": 5.6}, {"member": "La2O3 (P-3m1)", "note": "Its 4f electrons are held in the core.", "r²SCAN": 4.87, "HSE06": 4.94, "DD-RSH-CAM": 5.65}, {"member": "LaAlO3 (R-3c)", "note": "None is counted, though there may be one, in r²SCAN. It isn't settled in HSE06 and DD-RSH-CAM. Its 4f electrons are held in the core. It has no larger supercell."}], "agreement": {"margin": 0.05, "all methods": {"on_each_member's_sign": {"agree": 2, "disagree": 0}, "on_each_pair's_order": {"agree": 0, "disagree": 0, "too_close_to_tell": 1}}, "HSE06 against r²SCAN": {"on_each_member's_sign": {"agree": 2, "disagree": 0}, "on_each_pair's_order": {"agree": 1, "disagree": 0}, "mean_difference": 0.09, "mean_absolute_difference_as_percent_of_the_mean_size": 1.9, "mean_absolute_difference_in_changes_between_members_as_percent_of_their_mean_size": 13.8}, "DD-RSH-CAM against r²SCAN": {"on_each_member's_sign": {"agree": 2, "disagree": 0}, "on_each_pair's_order": {"agree": 0, "disagree": 0, "too_close_to_tell": 1}, "mean_difference": 0.9, "mean_absolute_difference_as_percent_of_the_mean_size": 19.0, "mean_absolute_difference_in_changes_between_members_as_percent_of_their_mean_size": 82.8}}}, {"quantity": "formation energy from the elements at 0 K, with the Fermi level in mid-gap, in eV", "methods_and_checks": ["The guest comes from its element at 0 K, and any atom that it replaces returns to its own, so no compound limits their chemical potentials. The Fermi level is in the middle of HSE06's gap, and each method has its own lowest charge there. The elements have r²SCAN's structures and magnetic orders in each method, but for weak moments and moves worth under 0.05 eV, and any change that r²SCAN found in a larger supercell is added in each. Unless it's noted otherwise, the r²SCAN and rev-vdW-DF2 values are VASP's, shifted by our DFT code's difference from it on single points in r²SCAN. The HSE06 value comes from the same code and supercells as its levels, with no dispersion forces. The rev-vdW-DF2 value comes from single points in VASP on r²SCAN's structures and spins, at each charge within 0.5 eV of the lowest in r²SCAN. HSE06's and rev-vdW-DF2's formation energies haven't been checked against measurements."], "members": [{"member": "La2O3 (Ia-3)", "note": "HSE06's value rests on elemental La, and a hybrid is poorly suited to a metal with partly filled d bands. The 4f electrons of Er are held in the core, in the metal too, which may move all these values alike by some tenths of an eV. Its 4f electrons are held in the core.", "r²SCAN": -0.11, "HSE06": -0.01, "rev-vdW-DF2": -0.04}, {"member": "La2O3 (P-3m1)", "note": "HSE06's value rests on elemental La, and a hybrid is poorly suited to a metal with partly filled d bands. The 4f electrons of Er are held in the core, in the metal too, which may move all these values alike by some tenths of an eV. Its 4f electrons are held in the core.", "r²SCAN": 0.03, "HSE06": 0.1, "rev-vdW-DF2": 0.09}, {"member": "LaAlO3 (R-3c)", "note": "The 4f electrons of Er are held in the core, in the metal too, which may move all these values alike by some tenths of an eV. Its 4f electrons are held in the core. It has no larger supercell.", "r²SCAN": 0.5, "rev-vdW-DF2": 0.47}], "agreement": {"margin": 0.1, "all methods": {"on_each_member's_sign": {"agree": 1, "disagree": 0, "too_close_to_tell": 2}, "on_each_pair's_order": {"agree": 3, "disagree": 0}}, "rev-vdW-DF2 against r²SCAN": {"on_each_member's_sign": {"agree": 1, "disagree": 0, "too_close_to_tell": 2}, "on_each_pair's_order": {"agree": 3, "disagree": 0}, "mean_difference": 0.0333, "mean_absolute_difference_as_percent_of_the_mean_size": 25.0, "mean_absolute_difference_in_changes_between_members_as_percent_of_their_mean_size": 16.4}, "HSE06 against r²SCAN": {"on_each_member's_sign": {"agree": 0, "disagree": 0, "too_close_to_tell": 2}, "on_each_pair's_order": {"agree": 1, "disagree": 0}, "mean_difference": 0.085, "mean_absolute_difference_as_percent_of_the_mean_size": null, "mean_absolute_difference_in_changes_between_members_as_percent_of_their_mean_size": 21.4}}}]}